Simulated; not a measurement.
{"formula": "Zr3Al4C6", "space_group": "R-3m", "property": "Raman spectrum", "method": {"name": "harmonic modes at Γ, from force constants by perturbation theory in r²SCAN", "program": "The DFT code, with our own scripts for the modes and their symmetries", "known_error": "In our tests on 8 metals, half of 23 measured Raman lines were met within 2.1%, but three were 13 to 15% off."}, "notes": ["Only a few kinds of bond are examined in naming a mode's motion, so it may also stretch others.", "The lines' areas aren't calculated.", "The k-points can move a metal's low modes far: in our tests a denser mesh raised one by half in one metal, and made a large imaginary one real in another.", "The remaining notes are on the crystal's structure and ground state.", "A measured crystal that otherwise matches it is reported with a distortion to a lower symmetry, which the calculated one lacks."], "caution": "Some of these results are doubtful; see the notes after them.", "values": {"lines_allowed_by_symmetry": 12, "strongest_line_cm-1": null, "strongest_line_percent_of_area": null, "strongest_line_efficiency_1e-9_per_cm_per_sr": null, "total_efficiency_1e-9_per_cm_per_sr": null, "lines": [{"frequency_cm-1": 101, "symmetry": "Eg", "kinetic_energy_and_motion": "Zr 80%"}, {"frequency_cm-1": 177, "symmetry": "A1g", "kinetic_energy_and_motion": "Zr 74%, Al 16%"}, {"frequency_cm-1": 209, "symmetry": "Eg", "kinetic_energy_and_motion": "Al 70%, Zr 18%"}, {"frequency_cm-1": 276, "symmetry": "Eg", "kinetic_energy_and_motion": "Al 74%, C 26%"}, {"frequency_cm-1": 336, "symmetry": "A1g", "kinetic_energy_and_motion": "Al 80%"}, {"frequency_cm-1": 409, "symmetry": "A1g", "kinetic_energy_and_motion": "Al 74%, C 16%"}, {"frequency_cm-1": 462, "symmetry": "Eg", "kinetic_energy_and_motion": "C 90%"}, {"frequency_cm-1": 525, "symmetry": "Eg", "kinetic_energy_and_motion": "C 91%; stretches Al–C"}, {"frequency_cm-1": 539, "symmetry": "A1g", "kinetic_energy_and_motion": "C 82%, Al 17%"}, {"frequency_cm-1": 654, "symmetry": "A1g", "kinetic_energy_and_motion": "C 97%"}, {"frequency_cm-1": 714, "symmetry": "Eg", "kinetic_energy_and_motion": "C 73%, Al 27%; stretches Al–C"}, {"frequency_cm-1": 812, "symmetry": "A1g", "kinetic_energy_and_motion": "C 88%; stretches Al–C"}], "optical_modes_by_where_symmetry_allows_them": {"Raman": "6A1g + 6Eg", "infrared": "6A2u + 6Eu"}}, "structure": {"cell": {"a": 3.34, "c": 49.188}, "sites": [["Zr", "3a", 0, 0, 0], ["Zr", "6c", 0, 0, 0.3885], ["Al", "6c", 0, 0, 0.148], ["Al", "6c", 0, 0, 0.2314], ["C", "6c", 0, 0, 0.0837], ["C", "6c", 0, 0, 0.192], ["C", "6c", 0, 0, 0.3055]], "relaxed_in": "r²SCAN", "starting_structure": "a measured one from the Crystallography Open Database"}, "ground_state": {"method": "r²SCAN", "program": "dft", "energy_above_hull_meV_per_atom": 33, "magnetic_order": "none"}, "notes_on_the_results": {"notes": ["In r²SCAN the crystal has no gap, so any laser would be in resonance.", "A separate calculation of its harmonic spectrum, by frozen waves, found no imaginary mode at its own wavevectors.", "The remaining notes are on the crystal's structure and ground state.", "The crystal's relaxation began in space group R3m with 13 atoms in the primitive cell, and ended within 0.03 Å of the higher symmetry of space group R-3m."]}, "run_times": {"this_property": ["r²SCAN DFPT Γ-point phonons with their ground state (13 atoms, 625 k-points): 49 min on 16 vCPUs (AMD EPYC)."]}}